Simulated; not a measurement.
{"property": "migration barrier of a dopant or an impurity", "host": "GaAs", "host_structure": "zinc-blende", "guest": "Mn", "defect": "interstitial Mn", "charge": 2, "unpaired_electrons": 5, "choice_of_charge": "A rough first look in r²SCAN tried the charges +2, +1 and 0. This one was taken as the lowest of those over part of the gap. It needn't be the stable one at a given Fermi level.", "definition": "The highest point of the lowest path that was found on which the guest can travel without end in at least one direction, counted from the defect's lowest form (a form is a relaxed local minimum), at a fixed charge and spin. As for diffusion in equilibrium, the path needn't pass through that form, though a guest that starts there has to get out of it first. The guest may take a host atom's site while that atom stays beside it (within 3.3 Å for the lowest form, unless the path has a lower one, and about 4.7 Å on the way, or 0.3 Å more in the larger cell). It leaves out the energy to form the defect, and any trapping at others.", "method": "Plane-wave PAW DFT in our DFT code, on the host's r²SCAN lattice, with the supercell fixed and all atoms free. Forms were relaxed from many starts and joined by climbing-image elastic bands, in r²SCAN at 420 eV, in 64 sites with 2×2×2 k-points. The search then went on from its low forms and hops in 216 sites with one mean-value k-point. In all it took 46 relaxations and 10 bands in r²SCAN. r²SCAN's barrier is from single points on the deciding structures, at 520 eV with 2×2×2 k-points. HSE06's adds to each of those the change from r²SCAN to HSE06 in the 64-site cell, where both relaxed the forms and the bands. HSE06 had no search of its own. The number of unpaired electrons was held, and a path on which it changes could be lower. A charged cell has a uniform background, and no correction, which would nearly cancel in a barrier. There is no zero-point, thermal, spin–orbit or added dispersion term.", "known_errors": "Against measured barriers of interstitials, r²SCAN missed 13 in covalent semiconductors, mostly silicon, by 0.11 eV on average (at worst 0.75 too low); 5 of H, Li and He in TiO₂, SnO₂ and In₂O₃ by 0.42 eV on average (at worst 1.15 too low); and 10 loosely measured ones, most in nitrides, by 0.43 eV on average (at worst 1.15 too low). HSE06 did about as well. None was of a halogen or in HfO₂, ZrO₂ or Al₂O₃, and a measured barrier can include trapping or be along a harder direction. The search can miss a lower form or path. A second one, with other random starts and twice the effort, moved 3 of 97 barriers by over 0.1 eV. VASP, on the same structures, came within 0.02 eV of 18 r²SCAN barriers of closed-shell defects in hosts with a gap, on average, and 0.11 at worst.", "migration_barrier_eV": {"r2SCAN": 0.7, "HSE06": 0.77}, "r2SCAN_barrier_is_for_travel": "in all three dimensions", "directions": {"about": "These are r²SCAN's as relaxed, and those by extent count from form A. Directions and planes are in the conventional cell, and stand for their equivalents, which together may span more dimensions than one path does. All but the lowest had a lighter search, and so are upper bounds.", "r2SCAN_barriers_by_extent_of_travel_eV": {"in all three dimensions": 0.71}}, "path": {"about": "Structures and energies here are r²SCAN's as relaxed, before the final single points, and energies count from form A. A letter stands for all of a form's copies by symmetry, and a hop may be taken either way. Up to five of the lowest forms are listed, with those on the path. Other atoms than those named may lie well off their sites.", "forms": {"A": {"r2SCAN_energy_eV": 0.0, "is": "Mn between the sites. Nearest to the guest are 4 As at 2.52 Å and 6 Ga at 2.93 to 2.94 Å."}, "B": {"r2SCAN_energy_eV": 0.31, "is": "Mn between the sites. Nearest to the guest are 4 Ga at 2.64 to 2.65 Å and 6 As at 2.82 to 2.85 Å."}}, "hops": [{"hop": 1, "between": ["A", "B"], "largest_moves": "Mn by 2.4 Å", "r2SCAN_energies_along_it_eV": [0.0, 0.37, 0.71, 0.61, 0.39, 0.31], "is_the_highest": true}], "a_sequence_of_hops_that_repeats": [1, 1], "at_the_highest_saddle": "Nearest to the guest are 3 As at 2.46 Å and 3 Ga at 2.58 to 2.59 Å."}, "r2SCAN_as_relaxed_by_sites_in_the_supercell_eV": {"64": 0.71, "216": 0.71, "64, for the larger cell's form and saddle": 0.71}, "structures": {"about": "The cells are the host's r²SCAN ones. The atoms are those within 4.5 Å of the guest, in Å from it, as r²SCAN relaxed them. The saddle needn't lie beside the lowest form.", "space_group": "F-43m (216)", "conventional_cell_ang": [[5.667, 0.0, 0.0], [0.0, 5.667, 0.0], [0.0, 0.0, 5.667]], "supercell_ang": [[0.0, 0.0, 17.001], [17.001, 0.0, 0.0], [0.0, 17.001, 0.0]], "lowest_form": ["Mn 0.00 0.00 0.00", "As 1.45 1.45 1.45", "As -1.45 1.45 -1.45", "As 1.45 -1.45 -1.45", "As -1.46 -1.46 1.46", "Ga 0.00 0.00 2.93", "Ga 0.00 -2.93 0.00", "Ga -2.93 0.00 0.00", "Ga 2.94 0.00 0.00", "Ga 0.00 2.94 0.00", "Ga 0.00 0.00 -2.94"], "highest_saddle": ["Mn 0.00 0.00 0.00", "As 0.75 -0.74 -2.22", "As 0.75 2.22 0.74", "As -2.22 -0.75 0.75", "Ga -0.77 -2.34 -0.77", "Ga -0.77 0.77 2.34", "Ga 2.35 0.77 -0.77", "As -2.11 2.11 -2.11", "Ga 2.12 -2.12 2.13", "As 3.58 -0.72 0.72", "As 0.72 -3.58 0.72", "As 0.72 -0.72 3.58", "Ga -3.59 0.72 -0.72", "Ga -0.72 0.73 -3.59", "Ga -0.72 3.59 -0.73"]}, "warnings_in_any_run_including_those_set_aside": {"cutoff_below_recommended": "The cutoff of 420 eV is below the recommended 500 eV.", "changed_orbitals": "An atom's p, d or f electrons moved to other orbitals or atoms between two SCF runs.", "neb_end_point": "The first end point is at least 0.270 eV higher than another geometry on the same side of the energy maximum, so the barrier from this end point is underestimated."}, "run_times": ["a first look at one charge, with several r²SCAN relaxations side by side, in our DFT code (65 atoms): 2,249 s on 16 vCPUs (AMD EPYC).", "a stretch of the search, which is many r²SCAN relaxations and elastic bands, in our DFT code, 2 runs (65 to 217 atoms): 3,853 to 3,910 s each on 32 vCPUs (AMD EPYC, Intel Xeon).", "r²SCAN single point, in our DFT code, 2 runs (65 atoms): 78 to 124 s each on 16 vCPUs (AMD EPYC).", "r²SCAN single point, at the higher cutoff and on the finer mesh, in our DFT code, 2 runs (217 atoms): 564 to 686 s each on 32 vCPUs (AMD EPYC).", "relaxations in r²SCAN and then in HSE06, in our DFT code (65 atoms): 876 s on 16 vCPUs (AMD EPYC).", "elastic bands in r²SCAN and then in HSE06, with their ends' relaxations, in our DFT code (65 atoms): 1,674 s on 32 vCPUs (AMD EPYC).", "HSE06 single point, in our DFT code (65 atoms): 604 s on 16 vCPUs (AMD EPYC)."]}